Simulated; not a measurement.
{"material": "A free film of tetragonal (P4₂/nmc) ZrO2 with (101) faces, 6 layers of cations thick, at its crystal's own lattice, bare, doped with 1 × (1 Ba for Zr and 1 O vacancy) in the cell", "series": ["A free film of tetragonal (P4₂/nmc) ZrO2 with (101) faces, 6 layers of cations thick, at its crystal's own lattice, bare, doped with 1 × (a dopant's neutral group) in the cell. What changes is the dopant.", "A free film of a compound in the phase tetragonal (P4₂/nmc) with (101) faces, 6 layers of cations thick, at its crystal's own lattice, bare, doped with 1 × (1 Ba for the host's cation and 1 O vacancy) in the cell. What changes is the compound.", "A free film of ZrO2, 6 layers of cations thick, with 4 in each, at its crystal's own lattice, doped with 1 × (1 Ba for Zr and 1 O vacancy) in the cell. What changes is the phase and its face."], "method": "Plane-wave PAW DFT in VASP 6.6.1, with static nuclei and a 600 eV cutoff, on a neutral periodic film of Zr23BaO47 with 14 Å of vacuum and a dipole correction. It was cut from the crystal's r²SCAN+rVV10 structure (indexed on a cell of 3.595, 3.595 and 5.204 Å at 90.0°, 90.0° and 90.0°), with a face of 7.189 × 7.275 Å at 60.4°. Energies are on a 1×2 k-mesh that is shifted off Γ. Levels are on a 2×2 one with Γ, which can miss a band's edge, and so are HSE06's energies, as differences from r²SCAN+rVV10's. One-shot HSE06 is HSE06's energy and levels on r²SCAN+rVV10's orbitals, without self-consistency. There is no vibrational energy, substrate or electrode. The cell has 24 cation sites, 4 in each layer, so the dopants aren't dilute. At each depth the learned potential PET-MAD, with an electrostatic term of ours, searched their sites and surroundings, from the undoped film's r²SCAN+rVV10 structure. The dopants stay in the named layers of cations, or for an anion beside them, and anything that only balances their charge may lie about a layer further. The middle is only 2 layers under a face's, so it isn't the bulk. It is both central layers, which dopants may share, so the sign of the vacuum's step there can depend on which the search took. r²SCAN+rVV10 relaxed the lowest few, with every atom free and steps from PET-MAD, and the other functionals' values are single points on the lowest that keeps the phase, or failing that the lowest. For the solution energy the undoped film takes up 1 cation of rock-salt BaO and gives off 1 cation of monoclinic ZrO2. By our own mark, a doped film keeps its phase if the bonds of the half of its cations that lie furthest from the dopants are, as vectors, within 0.16 Å of the undoped film's on average.", "known_errors": ["r²SCAN+rVV10's segregation energies, against 4 estimated from annealed surfaces (Y in ZrO2 and Al2O3, Ca in MgO and Mg in Al2O3): 143% off on average (our mark is 50%), and 3 are too large in size; 4 of 4 have the right sign. This missed our marks. Their trends across dopants, and the solution energies, are unchecked.", "The crystals' ionisation energies in HSE06, one-shot or self-consistent, against 9 from photoemission on oxides and GaN: 7% off on average (our mark is 10%), and 3 are too large in size; the changes between them are 71% off (mark 50%), and 24 of 27 go the right way. This missed our marks.", "A search with twice the effort, from another seed, found a lower form, by over 0.05 eV a cell, in 3 of 35 of the dopants' depths that keep their phase. The largest gain was 1.05 eV a cell, or 70% of their mean solution energy.", "In PBEsol, Quantum ESPRESSO's energies for each area differ from VASP's by 1.1% on average, in 82 of our bare films.", "On average over the 319 of our bare ZrO2 films that had both, one-shot HSE06 differs from self-consistent HSE06 by 0.2% in the energy for each area, +0.05 eV (+0.6%) in the ionisation energy and +0.12 eV (+2.4%) in the gap.", "A dopant's own empty level may be further off. One-shot gaps are wider than self-consistent ones by 10% in TiO2, 32% in CeO2, and within 5% of them in our other compounds that had both.", "A doped film often has several nearly tied forms, and which is lowest can change the vacuum's step by 1 eV, or as much as its whole size."], "doubts": ["Some of these results are doubtful; see the notes after them."], "thickness_at_the_crystal's_density_nm": 1.77, "segregation_energy_eV_per_Ba": {"about": "The film's energy with the dopants there, over that with them in its middle.", "in the top layer": {"r²SCAN+rVV10": -2.509, "r²SCAN": -2.359, "PBEsol": -2.284, "LDA": -2.626, "one-shot HSE06": -2.261, "methods_agree_on_the_sign": "yes"}, "in the second layer": {"r²SCAN+rVV10": -0.49, "r²SCAN": -0.388, "PBEsol": -0.459, "LDA": -0.652, "one-shot HSE06": -0.324, "methods_agree_on_the_sign": "yes"}}, "about_the_edges": "Against the vacuum beside each face. The film's own edges are its last filled and first empty levels, wherever in the film they lie.", "the_undoped_film's_own_edges_eV": {"r²SCAN+rVV10": {"top": {"ionisation_energy": 7.14, "electron_affinity": 2.93}, "bottom": {"ionisation_energy": 7.14, "electron_affinity": 2.93}, "gap": 4.21}, "one-shot HSE06": {"top": {"ionisation_energy": 7.88, "electron_affinity": 2.45}, "bottom": {"ionisation_energy": 7.88, "electron_affinity": 2.45}, "gap": 5.44}}, "about_the_sites": "Coordinations are Hoppe's effective ones, with their weighted bond lengths, and charges are Bader's. A vacancy's place is the undoped film's O site that is left over when the others are paired with the doped film's anions. Those often move so that two or more sites share the vacancy, and another of them, a few Å away, could then as well have been given.", "with_the_dopants": {"in the top layer": {"search": "PET-MAD relaxed 580 starts, of which 67 left the phase, and r²SCAN+rVV10 relaxed 3. Of PET-MAD's starts, 8 came from the forms that like dopants or hosts take. The others ended +0.00 and +0.13 eV from this one.", "r²SCAN+rVV10_change_in_the_bonds_far_from_them_A": 0.01, "that_change_in_each_layer_from_the_top_A": [0.6, 0.24, 0.06, 0.01, 0.01, 0.01], "solution_energy_eV_per_Ba": {"r²SCAN+rVV10": -1.755, "r²SCAN": -1.78, "PBEsol": -1.838, "LDA": -1.939, "one-shot HSE06": -1.942, "methods_agree_on_the_sign": "yes"}, "change_from_the_undoped_film_in_the_top's_vacuum_over_the_bottom's_eV": {"r²SCAN+rVV10": -1.24, "r²SCAN": -1.24, "PBEsol": -1.21, "LDA": -1.22}, "the_film's_own_edges_eV": {"r²SCAN+rVV10": {"top": {"ionisation_energy": 5.68, "electron_affinity": 1.65}, "bottom": {"ionisation_energy": 6.92, "electron_affinity": 2.89}, "gap": 4.03}, "one-shot HSE06": {"top": {"ionisation_energy": 6.45, "electron_affinity": 1.16}, "bottom": {"ionisation_energy": 7.69, "electron_affinity": 2.4}, "gap": 5.29}}, "r²SCAN+rVV10_sites": [{"what": "Ba", "depth_under_the_top_layer_A": -0.44, "coordination": 6.8, "bond_A": 2.623, "bader_charge_e": 1.59}, {"what": "O vacancy", "depth_under_the_top_layer_A": 0.78, "distances_to_those_before_A": [4.13]}]}, "in the second layer": {"search": "PET-MAD relaxed 583 starts, of which 109 left the phase, and r²SCAN+rVV10 relaxed 3. Of PET-MAD's starts, 11 came from the forms that like dopants or hosts take. The others ended +0.00 and +0.08 eV from this one.", "r²SCAN+rVV10_change_in_the_bonds_far_from_them_A": 0.06, "that_change_in_each_layer_from_the_top_A": [0.62, 0.64, 0.32, 0.09, 0.04, 0.07], "solution_energy_eV_per_Ba": {"r²SCAN+rVV10": 0.265, "r²SCAN": 0.19, "PBEsol": -0.013, "LDA": 0.035, "one-shot HSE06": -0.004, "methods_agree_on_the_sign": "too close to tell"}, "change_from_the_undoped_film_in_the_top's_vacuum_over_the_bottom's_eV": {"r²SCAN+rVV10": -0.56, "r²SCAN": -0.56, "PBEsol": -0.51, "LDA": -0.51}, "the_film's_own_edges_eV": {"r²SCAN+rVV10": {"top": {"ionisation_energy": 6.59, "electron_affinity": 2.51}, "bottom": {"ionisation_energy": 7.16, "electron_affinity": 3.07}, "gap": 4.08}, "one-shot HSE06": {"top": {"ionisation_energy": 7.34, "electron_affinity": 2.06}, "bottom": {"ionisation_energy": 7.9, "electron_affinity": 2.62}, "gap": 5.28}}, "r²SCAN+rVV10_sites": [{"what": "Ba", "depth_under_the_top_layer_A": 2.88, "coordination": 8.5, "bond_A": 2.624, "bader_charge_e": 1.55}, {"what": "O vacancy", "depth_under_the_top_layer_A": 2.2, "distances_to_those_before_A": [1.77]}]}, "in the middle": {"search": "PET-MAD relaxed 504 starts, of which 441 left the phase, and r²SCAN+rVV10 relaxed 7. Of PET-MAD's starts, 11 came from the forms that like dopants or hosts take. The others ended +0.01 (out of the phase), +0.06 (out of the phase), +0.24 (out of the phase), +0.24 (out of the phase), +0.37 (out of the phase) and +0.37 (out of the phase) eV from this one.", "r²SCAN+rVV10_change_in_the_bonds_far_from_them_A": 0.25, "that_change_in_each_layer_from_the_top_A": [0.54, 0.61, 0.65, 0.34, 0.1, 0.12], "solution_energy_eV_per_Ba": {"r²SCAN+rVV10": 0.754, "r²SCAN": 0.579, "PBEsol": 0.446, "LDA": 0.687, "one-shot HSE06": 0.319, "methods_agree_on_the_sign": "yes"}, "change_from_the_undoped_film_in_the_top's_vacuum_over_the_bottom's_eV": {"r²SCAN+rVV10": -0.45, "r²SCAN": -0.45, "PBEsol": -0.41, "LDA": -0.41}, "the_film's_own_edges_eV": {"r²SCAN+rVV10": {"top": {"ionisation_energy": 6.75, "electron_affinity": 2.67}, "bottom": {"ionisation_energy": 7.2, "electron_affinity": 3.12}, "gap": 4.08}, "one-shot HSE06": {"top": {"ionisation_energy": 7.49, "electron_affinity": 2.2}, "bottom": {"ionisation_energy": 7.94, "electron_affinity": 2.65}, "gap": 5.29}}, "r²SCAN+rVV10_sites": [{"what": "Ba", "depth_under_the_top_layer_A": 6.03, "coordination": 8.2, "bond_A": 2.615, "bader_charge_e": 1.54}, {"what": "O vacancy", "depth_under_the_top_layer_A": 5.26, "distances_to_those_before_A": [1.86]}]}}, "r²SCAN+rVV10_structure_with_the_dopants_in_the_top_layer": {"cell_A": [[7.189, 0.0, 0.0], [3.595, 6.325, 0.0], [0.0, 0.0, 30.6]], "fractional_positions": {"O": "0.1225 0.2604 0.7706; 0.6604 0.7947 0.7592; 0.0502 0.7949 0.7592; 0.6632 0.1789 0.7579; 0.2776 0.9498 0.7154; 0.2814 0.4048 0.7112; 0.8190 0.4052 0.7112; 0.9237 0.6594 0.6746; 0.4954 0.0529 0.6689; 0.9565 0.0536 0.6688; 0.4458 0.6136 0.6667; 0.1069 0.2910 0.6285; 0.6129 0.2785 0.6221; 0.6443 0.7321 0.6137; 0.1290 0.7327 0.6136; 0.2743 0.9575 0.5768; 0.7756 0.9541 0.5710; 0.8086 0.3896 0.5665; 0.3064 0.3899 0.5665; 0.4438 0.6173 0.5271; 0.9444 0.6160 0.5264; 0.9819 0.0529 0.5170; 0.4708 0.0530 0.5170; 0.1124 0.2805 0.4786; 0.6123 0.2809 0.4785; 0.1466 0.7133 0.4693; 0.6455 0.7134 0.4692; 0.7816 0.9427 0.4305; 0.2823 0.9412 0.4302; 0.8136 0.3777 0.4207; 0.3140 0.3777 0.4207; 0.9506 0.6030 0.3818; 0.4507 0.6028 0.3817; 0.4823 0.0414 0.3729; 0.9825 0.0415 0.3729; 0.6206 0.2668 0.3327; 0.1206 0.2670 0.3327; 0.1488 0.7069 0.3245; 0.6472 0.7068 0.3245; 0.7862 0.9286 0.2871; 0.2853 0.9302 0.2866; 0.3211 0.3666 0.2786; 0.8213 0.3663 0.2786; 0.9575 0.5909 0.2361; 0.4569 0.5921 0.2361; 0.4802 0.0388 0.2295; 0.9767 0.0386 0.2294", "Ba": "0.4586 0.5882 0.7580", "Zr": "0.9621 0.5814 0.7391; 0.9678 0.0989 0.7387; 0.4389 0.0985 0.7386; 0.2943 0.9166 0.6465; 0.2908 0.4346 0.6448; 0.7789 0.4339 0.6447; 0.7882 0.9288 0.6372; 0.1273 0.2501 0.5471; 0.6219 0.2606 0.5461; 0.6249 0.7554 0.5455; 0.1244 0.7552 0.5455; 0.9645 0.5765 0.4502; 0.4638 0.5779 0.4495; 0.9631 0.0812 0.4494; 0.4615 0.0811 0.4494; 0.8020 0.9023 0.3544; 0.3017 0.9026 0.3539; 0.2999 0.4085 0.3522; 0.7997 0.4084 0.3522; 0.1432 0.2278 0.2601; 0.6448 0.2242 0.2601; 0.1316 0.7414 0.2563; 0.6312 0.7413 0.2563"}}, "notes_on_the_results": {"doubts": ["No film that was relaxed with the dopants in the middle keeps its phase: the bonds far from them change by 0.25 Å. So the values there, and the segregation energies that count from them, include that rearrangement of the film, and depend on the search.", "The undoped film may have such a lower form too, whether or not its own record has found one, so this doesn't show that the dopants cause it."]}, "run_times": ["a crystal's r²SCAN+rVV10 relaxation in VASP, with steps from PET-MAD, 2 runs (12 atoms): 274 to 305 s each on 16 vCPUs (AMD EPYC).", "a search of the faces with the learned potential PET-MAD, 2 runs (72 atoms): 197 to 273 s each on 16 vCPUs (Intel Xeon).", "a film's r²SCAN+rVV10 relaxation in VASP, with steps from PET-MAD, 25 runs (71 to 72 atoms): 941 to 2,462 s each on 16 vCPUs (AMD EPYC, Intel Xeon).", "a search of the dopants' sites with the learned potential PET-MAD, 12 runs (71 atoms): 230 to 587 s each on 32 vCPUs (AMD EPYC, Intel Xeon).", "a search of the dopants' sites with the learned potential PET-MAD, 6 runs (71 atoms): 28 to 175 s each on 8 vCPUs (AMD EPYC, Intel Xeon).", "a film's single points in VASP, in r²SCAN+rVV10, r²SCAN, PBEsol and the LDA, with Bader's charges by critic2, 4 runs (71 to 72 atoms): 1,569 to 2,866 s each on 16 vCPUs (AMD EPYC, Intel Xeon).", "a film's one-shot HSE06 single point in VASP, after one in r²SCAN+rVV10, 4 runs (71 to 72 atoms): 1,023 to 2,245 s each on 32 vCPUs (AMD EPYC, Intel Xeon).", "a crystal's single points in VASP, in r²SCAN+rVV10, r²SCAN, PBEsol and the LDA, with Bader's charges by critic2, 2 runs (2 to 12 atoms): 71 to 263 s each on 8 vCPUs (AMD EPYC).", "a crystal's one-shot HSE06 single point in VASP, after one in r²SCAN+rVV10, 3 runs (2 to 12 atoms): 39 to 312 s each on 8 vCPUs (AMD EPYC).", "a crystal's r²SCAN+rVV10 relaxation in VASP, with steps from PET-MAD (2 atoms): 98 s on 8 vCPUs (AMD EPYC).", "a crystal's single points in VASP, in r²SCAN+rVV10, r²SCAN, PBEsol and the LDA, with Bader's charges by critic2 (12 atoms): 179 s on 16 vCPUs (AMD EPYC)."]}